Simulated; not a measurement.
{"formula": "Ag2NiGaF7", "space_group": "Imma", "property": "infrared spectrum", "method": {"name": "r²SCAN+U (U = 2.4 eV on Ni), from the harmonic vibrations at Γ and the Born charges, with those charges from Berry phases, and with the electronic permittivity in HSE06", "program": "dft", "known_error": "In our tests of r²SCAN on 200 measured infrared and Raman lines of 41 crystals, half of the frequencies were within 1.6% and nine in ten within 7%, soft ones worst, but no intensity was compared with a measurement; none of those tests was on a magnet."}, "notes": ["In our tests HSE06's electronic permittivity was 5% below the measured one in MnO, and 7 to 25% below PBEsol+U's in four oxides.", "By symmetry, the optical modes are 6Ag + 4B1g + 5B2g + 6B3g, seen in Raman spectra alone; 13B1u + 11B2u + 10B3u, seen in infrared spectra alone; and 8Au, seen in neither.", "The lines are at their harmonic, transverse frequencies, and a negative one is imaginary. Stability away from Γ wasn't calculated. Intensities are areas, averaged over directions and for a mole of the formula as it's written. A relative one has the largest as 100, and is null where symmetry forbids the line. Brackets give the direction of the field that is absorbed. Only the main shares of the kinetic energy are given. A line with no motion named may still stretch bonds.", "The remaining notes are on the crystal's structure and ground state.", "In our tests on five chlorides and bromides, the gap in r²SCAN with a U was up to 1.5 eV too narrow. We have tested no fluoride, whose gap may be several eV too narrow.", "r²SCAN+U can choose the wrong magnetic order, or give one to a crystal that really has none."], "caution": "Some of these results are doubtful; see the notes after them.", "structure": {"cell": {"a": 7.264, "b": 10.22, "c": 7.688}, "sites": [["Ag", "4a", 0, 0, 0], ["Ag", "4c", 0.25, 0.25, 0.25], ["Ni", "4d", 0.25, 0.25, 0.75], ["Ga", "4b", 0, 0, 0.5], ["F", "4e", 0, 0.25, 0.8532], ["F", "8h", 0, 0.0906, 0.2832], ["F", "16j", 0.1892, 0.114, 0.5715]], "relaxed_in": "r²SCAN+U (U = 2.4 eV on Ni)", "starting_structure": "a calculated one from the Materials Cloud three-dimensional crystals database, as copied in the data set Massive Atomic Diversity"}, "values": {"infrared_active_lines": 34, "strongest_line_cm-1": 517, "its_intensity_km_per_mol": 324, "total_intensity_km_per_mol": 2309, "highest_polar_longitudinal_frequency_cm-1": 585, "lines": [{"frequency_cm-1": -14, "symmetry": "B3u (∥ a)", "relative_intensity": 0, "raman_active": false, "kinetic_energy": "Ag 98%"}, {"frequency_cm-1": -11, "symmetry": "B1u (∥ c)", "relative_intensity": 4, "raman_active": false, "kinetic_energy": "Ag 87%"}, {"frequency_cm-1": 15, "symmetry": "B1g", "relative_intensity": null, "raman_active": true, "kinetic_energy": "F 100%"}, {"frequency_cm-1": 37, "symmetry": "B2u (∥ b)", "relative_intensity": 4, "raman_active": false, "kinetic_energy": "Ag 87%"}, {"frequency_cm-1": 46, "symmetry": "B1u (∥ c)", "relative_intensity": 3, "raman_active": false, "kinetic_energy": "Ag 90%"}, {"frequency_cm-1": 53, "symmetry": "Au", "relative_intensity": null, "raman_active": false, "kinetic_energy": "Ag 76%"}, {"frequency_cm-1": 64, "symmetry": "B2u (∥ b)", "relative_intensity": 0, "raman_active": false, "kinetic_energy": "Ag 59%, Ga 21%, F 20%"}, {"frequency_cm-1": 65, "symmetry": "Au", "relative_intensity": null, "raman_active": false, "kinetic_energy": "Ag 95%"}, {"frequency_cm-1": 65, "symmetry": "B3u (∥ a)", "relative_intensity": 0, "raman_active": false, "kinetic_energy": "Ag 90%"}, {"frequency_cm-1": 66, "symmetry": "B1u (∥ c)", "relative_intensity": 0, "raman_active": false, "kinetic_energy": "Ag 75%"}, {"frequency_cm-1": 79, "symmetry": "B2u (∥ b)", "relative_intensity": 8, "raman_active": false, "kinetic_energy": "Ag 53%, F 22%, Ni 17%"}, {"frequency_cm-1": 89, "symmetry": "B3g", "relative_intensity": null, "raman_active": true, "kinetic_energy": "F 100%"}, {"frequency_cm-1": 105, "symmetry": "B3u (∥ a)", "relative_intensity": 9, "raman_active": false, "kinetic_energy": "Ag 51%, Ni 28%, F 16%"}, {"frequency_cm-1": 105, "symmetry": "B1u (∥ c)", "relative_intensity": 6, "raman_active": false, "kinetic_energy": "Ag 46%, F 23%, Ni 21%"}, {"frequency_cm-1": 134, "symmetry": "B3u (∥ a)", "relative_intensity": 0, "raman_active": false, "kinetic_energy": "F 56%, Ni 34%"}, {"frequency_cm-1": 135, "symmetry": "B3g", "relative_intensity": null, "raman_active": true, "kinetic_energy": "F 100%"}, {"frequency_cm-1": 136, "symmetry": "B2u (∥ b)", "relative_intensity": 7, "raman_active": false, "kinetic_energy": "F 51%, Ag 35%"}, {"frequency_cm-1": 140, "symmetry": "Au", "relative_intensity": null, "raman_active": false, "kinetic_energy": "Ga 35%, F 28%, Ag 21%"}, {"frequency_cm-1": 140, "symmetry": "B2g", "relative_intensity": null, "raman_active": true, "kinetic_energy": "F 100%"}, {"frequency_cm-1": 143, "symmetry": "Ag", "relative_intensity": null, "raman_active": true, "kinetic_energy": "F 100%"}, {"frequency_cm-1": 144, "symmetry": "B1u (∥ c)", "relative_intensity": 14, "raman_active": false, "kinetic_energy": "F 46%, Ag 34%, Ga 18%"}, {"frequency_cm-1": 161, "symmetry": "B1g", "relative_intensity": null, "raman_active": true, "kinetic_energy": "F 100%"}, {"frequency_cm-1": 166, "symmetry": "B1u (∥ c)", "relative_intensity": 4, "raman_active": false, "kinetic_energy": "F 44%, Ni 26%, Ga 23%"}, {"frequency_cm-1": 179, "symmetry": "B3u (∥ a)", "relative_intensity": 15, "raman_active": false, "kinetic_energy": "F 45%, Ni 34%, Ga 18%"}, {"frequency_cm-1": 181, "symmetry": "Au", "relative_intensity": null, "raman_active": false, "kinetic_energy": "F 72%, Ni 25%"}, {"frequency_cm-1": 187, "symmetry": "B2g", "relative_intensity": null, "raman_active": true, "kinetic_energy": "F 100%"}, {"frequency_cm-1": 189, "symmetry": "B2u (∥ b)", "relative_intensity": 20, "raman_active": false, "kinetic_energy": "F 74%, Ga 22%"}, {"frequency_cm-1": 189, "symmetry": "Au", "relative_intensity": null, "raman_active": false, "kinetic_energy": "F 76%, Ni 22%"}, {"frequency_cm-1": 207, "symmetry": "B2u (∥ b)", "relative_intensity": 0, "raman_active": false, "kinetic_energy": "F 78%"}, {"frequency_cm-1": 214, "symmetry": "Ag", "relative_intensity": null, "raman_active": true, "kinetic_energy": "F 100%"}, {"frequency_cm-1": 216, "symmetry": "B3u (∥ a)", "relative_intensity": 44, "raman_active": false, "kinetic_energy": "F 58%, Ni 36%"}, {"frequency_cm-1": 234, "symmetry": "B1u (∥ c)", "relative_intensity": 19, "raman_active": false, "kinetic_energy": "F 80%"}, {"frequency_cm-1": 235, "symmetry": "Au", "relative_intensity": null, "raman_active": false, "kinetic_energy": "F 86%"}, {"frequency_cm-1": 237, "symmetry": "B3u (∥ a)", "relative_intensity": 7, "raman_active": false, "kinetic_energy": "F 88%"}, {"frequency_cm-1": 237, "symmetry": "B3g", "relative_intensity": null, "raman_active": true, "kinetic_energy": "F 100%"}, {"frequency_cm-1": 241, "symmetry": "B1g", "relative_intensity": null, "raman_active": true, "kinetic_energy": "F 100%"}, {"frequency_cm-1": 256, "symmetry": "B1u (∥ c)", "relative_intensity": 1, "raman_active": false, "kinetic_energy": "Ga 37%, F 34%, Ni 23%"}, {"frequency_cm-1": 265, "symmetry": "B2u (∥ b)", "relative_intensity": 89, "raman_active": false, "kinetic_energy": "F 54%, Ga 27%"}, {"frequency_cm-1": 282, "symmetry": "B2u (∥ b)", "relative_intensity": 4, "raman_active": false, "kinetic_energy": "F 79%, Ga 18%"}, {"frequency_cm-1": 292, "symmetry": "B1u (∥ c)", "relative_intensity": 18, "raman_active": false, "kinetic_energy": "F 92%"}, {"frequency_cm-1": 300, "symmetry": "Ag", "relative_intensity": null, "raman_active": true, "kinetic_energy": "F 100%"}, {"frequency_cm-1": 301, "symmetry": "B2g", "relative_intensity": null, "raman_active": true, "kinetic_energy": "F 100%"}, {"frequency_cm-1": 308, "symmetry": "Ag", "relative_intensity": null, "raman_active": true, "kinetic_energy": "F 100%"}, {"frequency_cm-1": 318, "symmetry": "B3g", "relative_intensity": null, "raman_active": true, "kinetic_energy": "F 100%"}, {"frequency_cm-1": 322, "symmetry": "B2u (∥ b)", "relative_intensity": 0, "raman_active": false, "kinetic_energy": "Ni 44%, Ga 29%, F 27%", "motion": "stretches Ni–F"}, {"frequency_cm-1": 322, "symmetry": "B1u (∥ c)", "relative_intensity": 0, "raman_active": false, "kinetic_energy": "Ni 41%, Ga 31%, F 28%"}, {"frequency_cm-1": 356, "symmetry": "B1u (∥ c)", "relative_intensity": 64, "raman_active": false, "kinetic_energy": "Ni 60%, F 34%", "motion": "stretches Ni–F"}, {"frequency_cm-1": 360, "symmetry": "Au", "relative_intensity": null, "raman_active": false, "kinetic_energy": "Ga 39%, F 35%, Ni 25%"}, {"frequency_cm-1": 360, "symmetry": "B3u (∥ a)", "relative_intensity": 55, "raman_active": false, "kinetic_energy": "Ga 36%, F 34%, Ni 29%"}, {"frequency_cm-1": 380, "symmetry": "B3g", "relative_intensity": null, "raman_active": true, "kinetic_energy": "F 100%", "motion": "stretches Ga–F"}, {"frequency_cm-1": 392, "symmetry": "B2g", "relative_intensity": null, "raman_active": true, "kinetic_energy": "F 100%", "motion": "stretches Ni–F"}, {"frequency_cm-1": 410, "symmetry": "Ag", "relative_intensity": null, "raman_active": true, "kinetic_energy": "F 100%", "motion": "stretches Ga–F"}, {"frequency_cm-1": 423, "symmetry": "B1g", "relative_intensity": null, "raman_active": true, "kinetic_energy": "F 100%", "motion": "stretches Ga–F and Ni–F"}, {"frequency_cm-1": 449, "symmetry": "B2u (∥ b)", "relative_intensity": 3, "raman_active": false, "kinetic_energy": "F 79%, Ga 21%", "motion": "stretches Ga–F"}, {"frequency_cm-1": 455, "symmetry": "B1u (∥ c)", "relative_intensity": 77, "raman_active": false, "kinetic_energy": "F 80%, Ga 19%", "motion": "stretches Ga–F"}, {"frequency_cm-1": 462, "symmetry": "B3u (∥ a)", "relative_intensity": 68, "raman_active": false, "kinetic_energy": "F 80%, Ni 19%", "motion": "stretches Ni–F"}, {"frequency_cm-1": 517, "symmetry": "B2u (∥ b)", "relative_intensity": 100, "raman_active": false, "kinetic_energy": "F 83%", "motion": "stretches Ga–F"}, {"frequency_cm-1": 521, "symmetry": "B1u (∥ c)", "relative_intensity": 21, "raman_active": false, "kinetic_energy": "F 83%", "motion": "stretches Ga–F"}, {"frequency_cm-1": 536, "symmetry": "B2g", "relative_intensity": null, "raman_active": true, "kinetic_energy": "F 100%", "motion": "stretches Ni–F"}, {"frequency_cm-1": 542, "symmetry": "Au", "relative_intensity": null, "raman_active": false, "kinetic_energy": "F 85%", "motion": "stretches Ga–F and Ni–F"}, {"frequency_cm-1": 551, "symmetry": "B3u (∥ a)", "relative_intensity": 44, "raman_active": false, "kinetic_energy": "F 86%", "motion": "stretches Ga–F and Ni–F"}, {"frequency_cm-1": 567, "symmetry": "B3g", "relative_intensity": null, "raman_active": true, "kinetic_energy": "F 100%", "motion": "stretches Ga–F and Ni–F"}, {"frequency_cm-1": 589, "symmetry": "Ag", "relative_intensity": null, "raman_active": true, "kinetic_energy": "F 100%", "motion": "stretches Ga–F and Ni–F"}]}, "ground_state": {"method": "r²SCAN+U", "program": "dft", "energy_above_hull_meV_per_atom": 2, "magnetic_order": "antiferromagnetic"}, "notes_on_the_results": {"notes": ["The second strongest line, at 265 cm⁻¹, is 89% as strong as the strongest, so a small error could make them change places.", "The Born charges, as means over directions and each element's atoms, are 1.38 for Ag, 2.19 for Ni, 3.16 for Ga and −1.16 for F.", "The lowest vibration at Γ, at 14i cm⁻¹, is too near zero to tell whether the crystal would distort."]}, "run_times": {"this_property": ["r²SCAN+U finite-difference Γ-point phonons with their ground state (22 atoms, 72 k-points, spin-polarised): 31 min on 16 vCPUs (AMD EPYC).", "r²SCAN+U single point with Berry-phase polarisation, 22 runs (22 atoms, 4×4×4 k-mesh, spin-polarised): 82 s to 2.2 min each on 16 vCPUs, summing to 40 min.", "HSE06 single point (22 atoms, 16 k-points, spin-polarised): 54 s on 16 vCPUs (AMD EPYC).", "HSE06 DFPT permittivity and Born charges with their ground state (22 atoms, 16 k-points, spin-polarised): 10 min on 32 vCPUs (AMD EPYC).", "Together these used 24 vCPU-hours."]}}